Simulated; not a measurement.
{"formula": "C14H16CdN2O6", "space_group": "P2_1/c", "property": "one free layer's structure and bands, and the energy to peel it off the crystal", "method": {"name": "r²SCAN+rVV10, with HSE06 for the gap that is marked so", "program": "dft", "known_error": "In our tests its exfoliation energies lay within the wide scatter of measurements for three crystals and 35% under the one measurement for a fourth, the gaps of 11 monolayers were on average a fifth narrower than tunnelling spectra give on a substrate (which itself narrows them), and the ionisation energies of three dichalcogenides were within 0.15 eV of the usual values on a substrate, so that with the narrow gaps their affinities came out 0.4 to 0.6 eV too large, while wide-gap BN's ionisation energy was 1.5 eV too small. Those tests were all without HSE06."}, "notes": ["Energies are for each Å² that the layer has in the crystal.", "The layers touch through hydrogen atoms and may be held by hydrogen bonds, which hold none of the crystals in our tests.", "The layer's values leave out spin–orbit coupling.", "The shortest contact between the crystal's layers is H–O.", "The layer was relaxed with about 14 Å of vacuum between its images, keeping its symmetry, and wasn't tested for distortions or unstable vibrations. Its cell is converged to about 0.3% by its stress, with any steps made between relaxations in fixed cells.", "The space group and the ground state are the bulk crystal's, as are the sizes of the errors in the later notes, though their warnings about the method hold for the layer too.", "The remaining notes are on the crystal's structure and ground state.", "The gap in r²SCAN+rVV10 is typically 20 to 30% too narrow, by our tests."], "caution": "Some of these results are doubtful; see the notes after them.", "values": {"exfoliation_energy_meV_per_Å2": 20.4, "exfoliation_energy_meV_per_atom": 35, "exfoliation_energy_without_relaxing_the_layer_meV_per_Å2": 31.2, "layer_band_gap_eV": 3.74, "layer_gap_is_direct": true, "layer_valence_top_at": "Γ", "layer_conduction_bottom_at": "Γ", "layer_band_gap_hse06_eV": 4.87, "layer_ionisation_energy_eV": 5.59, "layer_electron_affinity_eV": 1.85, "layer_magnetic_order": "none", "layer_thickness_between_outermost_nuclei_Å": 6.62, "layer_strain_when_freed_percent": {"least": -9.1, "greatest": 2.2}, "layer_spacing_in_the_crystal_Å": 5.49, "shortest_contact_between_layers_Å": 1.67}, "structure": {"free_layer": {"layer_group_in_its_standard_setting": "p2_1/b11", "cell": {"a": 7.804, "b": 15.767, "gamma": 90.0}, "columns": ["element", "x", "y", "height_Å"], "atoms": [["N", 0.0967, 0.1239, -1.051], ["N", 0.4033, 0.6239, -1.051], ["N", 0.5967, 0.3761, 1.051], ["N", 0.9033, 0.8761, 1.051], ["H", 0.112, 0.6856, -3.31], ["H", 0.388, 0.1856, -3.31], ["H", 0.2409, 0.827, -2.771], ["H", 0.2591, 0.327, -2.771], ["H", 0.6052, 0.5009, -2.714], ["H", 0.8948, 0.0009, -2.714], ["H", 0.2225, 0.5575, -2.123], ["H", 0.2775, 0.0575, -2.123], ["H", 0.5339, 0.8942, -1.812], ["H", 0.9661, 0.3942, -1.812], ["H", 0.743, 0.0095, -1.686], ["H", 0.757, 0.5095, -1.686], ["H", 0.6077, 0.8478, -0.313], ["H", 0.8923, 0.3478, -0.313], ["H", 0.5719, 0.6995, -0.007], ["H", 0.9281, 0.1995, -0.007], ["H", 0.0719, 0.8005, 0.007], ["H", 0.4281, 0.3005, 0.007], ["H", 0.1077, 0.6522, 0.313], ["H", 0.3923, 0.1522, 0.313], ["H", 0.243, 0.4905, 1.686], ["H", 0.257, 0.9905, 1.686], ["H", 0.0339, 0.6058, 1.812], ["H", 0.4661, 0.1058, 1.812], ["H", 0.7225, 0.9425, 2.123], ["H", 0.7775, 0.4425, 2.123], ["H", 0.1052, 0.9991, 2.714], ["H", 0.3948, 0.4991, 2.714], ["H", 0.7409, 0.673, 2.771], ["H", 0.7591, 0.173, 2.771], ["H", 0.612, 0.8144, 3.31], ["H", 0.888, 0.3144, 3.31], ["Cd", 0.0, 0.0, 0.0], ["Cd", 0.5, 0.5, 0.0], ["C", 0.2158, 0.6915, -2.598], ["C", 0.2842, 0.1915, -2.598], ["C", 0.2129, 0.2696, -2.298], ["C", 0.2871, 0.7696, -2.298], ["C", 0.223, 0.1197, -1.952], ["C", 0.277, 0.6197, -1.952], ["C", 0.0824, 0.275, -1.346], ["C", 0.4176, 0.775, -1.346], ["C", 0.0051, 0.358, -0.932], ["C", 0.4949, 0.858, -0.932], ["C", 0.029, 0.1997, -0.754], ["C", 0.471, 0.6997, -0.754], ["C", 0.1351, 0.4127, -0.172], ["C", 0.3649, 0.9127, -0.172], ["C", 0.6351, 0.0873, 0.172], ["C", 0.8649, 0.5873, 0.172], ["C", 0.529, 0.3003, 0.754], ["C", 0.971, 0.8003, 0.754], ["C", 0.5051, 0.142, 0.932], ["C", 0.9949, 0.642, 0.932], ["C", 0.5824, 0.225, 1.346], ["C", 0.9176, 0.725, 1.346], ["C", 0.723, 0.3803, 1.952], ["C", 0.777, 0.8803, 1.952], ["C", 0.7129, 0.2304, 2.298], ["C", 0.7871, 0.7304, 2.298], ["C", 0.7158, 0.8085, 2.598], ["C", 0.7842, 0.3085, 2.598], ["O", 0.6588, 0.4719, -1.979], ["O", 0.8412, 0.9719, -1.979], ["O", 0.6018, 0.0666, -1.007], ["O", 0.8982, 0.5666, -1.007], ["O", 0.2308, 0.9316, -0.821], ["O", 0.2692, 0.4316, -0.821], ["O", 0.7308, 0.5684, 0.821], ["O", 0.7692, 0.0684, 0.821], ["O", 0.1018, 0.4334, 1.007], ["O", 0.3982, 0.9334, 1.007], ["O", 0.1588, 0.0281, 1.979], ["O", 0.3412, 0.5281, 1.979]], "relaxed_in": "r²SCAN+rVV10"}, "bulk_crystal": {"cell": {"a": 9.311, "b": 8.583, "c": 10.995, "beta": 124.15}, "sites": [["N", "4e", 0.2753, 0.0642, 0.0589], ["H", "4e", 0.023, 0.1495, 0.2214], ["H", "4e", 0.0963, 0.5162, 0.8029], ["H", "4e", 0.1795, 0.0513, 0.6412], ["H", "4e", 0.1687, 0.1709, 0.8582], ["H", "4e", 0.2781, 0.7035, 0.3427], ["H", "4e", 0.2987, 0.0398, 0.5614], ["H", "4e", 0.4015, 0.537, 0.7638], ["H", "4e", 0.4511, 0.2297, 0.415], ["Cd", "2a", 0, 0, 0], ["C", "4e", 0.141, 0.6611, 0.0281], ["C", "4e", 0.2591, 0.5263, 0.1227], ["C", "4e", 0.2885, 0.1477, 0.9632], ["C", "4e", 0.4034, 0.6644, 0.3698], ["C", "4e", 0.4154, 0.5761, 0.2689], ["C", "4e", 0.4197, 0.0305, 0.1899], ["C", "4e", 0.4468, 0.2018, -0.0043], ["O", "4e", 0.1012, 0.0635, 0.2402], ["O", "4e", 0.0961, 0.6698, 0.8966], ["O", "4e", 0.094, 0.7464, 0.5881]], "relaxed_in": "r²SCAN+rVV10", "starting_structure": "a measured one from the Crystallography Open Database"}}, "ground_state": {"method": "r²SCAN+rVV10", "program": "dft", "energy_above_hull_meV_per_atom": 144, "magnetic_order": "none"}, "notes_on_the_results": {"notes": ["The layer changes its shape when it's freed, with atoms moving by up to 1.4 Å.", "Where the edges lie is less sure than the gap, since other valleys may come close.", "In HSE06, by the DFT code, at the same positions and without spin–orbit coupling, the layer's gap is 4.87 eV, direct or nearly so. The crystal's gap in HSE06 is 4.85 eV."]}, "run_times": {"this_property": ["r²SCAN+rVV10 single point, 8 runs (78 atoms): from 13 s (30 k-points) to 25 s (6 k-points, cell with vacuum) on 16 vCPUs (AMD EPYC), summing to 2.2 min.", "r²SCAN+rVV10 relaxation in a fixed cell, 9 runs (78 atoms): from 36 s (30 k-points, 11 steps) to 2.2 min (6 k-points, cell with vacuum, 19 steps) on 16 vCPUs (AMD EPYC), summing to 11 min.", "r²SCAN+rVV10 single point with band energies, 2 runs (78 atoms, 6 k-points, cell with vacuum): 60 s (bands at 12 k-points) and 76 s (bands at 37 k-points) on 16 vCPUs (AMD EPYC).", "HSE06 single point with band energies, 2 runs (78 atoms, bands at 1 k-point): 23 s (8 k-points) and 73 s (4 k-points, cell with vacuum) on 32 vCPUs (AMD EPYC).", "Together these used 5.1 vCPU-hours."]}}